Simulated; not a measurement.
{"formula": "CrMnCo4", "space_group": "C2/m", "property": "relaxed structure and formation energy", "method": {"name": "r²SCAN", "program": "dft", "known_error": "On magnetic metals in our tests, it missed measured formation enthalpies by 0.08 eV per atom and volumes by 2% on average. Its competing phases and elements may have used any of our builds. Put on one zero, their energies agreed within 0.13 meV per atom in nine of ten, but about one magnetic run in fifty ended in another state."}, "notes": ["A learned potential took the relaxation's first steps, and DFT finished it. No distortion of lower symmetry was looked for, except any that an order of spins or orbitals brings, so the crystal may be unstable against one.", "The hull is built from a list of measured and predicted phases of these elements, in the same method. Most of those were relaxed by a learned potential and then loosely by DFT, which in a few left the potential's cell as it was.", "In our tests the cohesive energies of 22 transition metals missed by 0.4 eV per atom on average, and a compound carries its elements' errors in proportion.", "The states at the Fermi level are averaged over about 0.1 eV.", "A label such as Co1 counts that element's sites, in the structure's order.", "Our list of phases has no other structure of this formula, so none was compared.", "r²SCAN puts the magnetic metals Cr, Fe and Co too low in energy beside many of their compounds, so one that has been made can seem unstable, most of all where that element is among its competing phases. In our tests, the formation energies of CoSb, Co₂P, Zr₂Co, HfCo₂, FeGe, FeSi and Cr₃Si lay about 0.1 to 0.2 eV per atom above measured ones, but those of Pt's alloys with Cr or Fe (CrPt₃, FePt, FePt₃ and Fe₃Pt) lay about as far below.", "r²SCAN can give a metal moments that are too large, or that the real one lacks, and can choose the wrong order."], "values": {"formation_energy_eV_per_atom": 0.084, "energy_above_hull_meV_per_atom": 159, "cohesive_energy_eV_per_atom": 4.19, "band_gap_eV": 0.0, "states_at_fermi_level_per_eV_per_atom": 0.59, "unenhanced_sommerfeld_coefficient_mJ_per_K2_per_mol_of_atoms": 1.38, "density_g_per_cm3": 8.13, "volume_Å3_per_atom": 11.67, "magnetic_order": "ferrimagnetic", "kind_of_order_is_decided_in_this_method": true, "net_moment_μB_per_formula_unit": 6.51, "dimensions_of_bonding": 3, "is_polar": false, "nearest_neighbours_Å": {"Co–Co": 2.44, "Cr–Co": 2.44, "Cr–Mn": 2.46}, "neighbours": {"Cr": "10 Co (2 at 2.44, 4 at 2.58 and 4 at 2.62 Å) and 2 Mn at 2.46 Å [cuboctahedron]", "Mn": "2 Cr at 2.46 Å and 10 Co (4 at 2.52, 2 at 2.55 and 4 at 2.67 Å) [cuboctahedron]", "Co1": "7 Co at 2.44 to 2.67 Å, 3 Cr (1 at 2.44 and 2 at 2.58 Å) and 2 Mn at 2.67 Å [cuboctahedron]", "Co2": "7 Co at 2.44 to 2.75 Å, 3 Mn (2 at 2.52 and 1 at 2.55 Å) and 2 Cr at 2.62 Å [cuboctahedron]"}, "shortest_distances_of_other_pairs_Å": {"Cr–Cr": 3.8, "Mn–Mn": 3.8}, "lowest_mixture_of_other_formulas": [{"formula": "MnCo2", "space_group": "Cmmm", "share_of_atoms": 0.5, "formation_energy_eV_per_atom": -0.151, "structure_is_from": "our own calculations"}, {"formula": "Co", "share_of_atoms": 0.333}, {"formula": "Cr", "share_of_atoms": 0.167}], "energy_above_that_mixture_meV_per_atom": 159}, "structure": {"cell": {"a": 7.623, "b": 3.803, "c": 4.925, "beta": 101.31}, "sites": [["Cr", "2a", 0, 0, 0], ["Mn", "2c", 0, 0, 0.5], ["Co", "4i", 0.3228, 0, 0.1764], ["Co", "4i", 0.3377, 0, 0.6781]], "relaxed_in": "r²SCAN", "before_relaxation": {"source": "a calculated one from the Alexandria database", "space_group": "C2/m", "cell": {"a": 7.875, "b": 3.514, "c": 4.987, "beta": 108.43}, "sites": [["Cr", "2a", 0, 0, 0], ["Mn", "2c", 0, 0, 0.5], ["Co", "4i", 0.3309, 0, 0.1653], ["Co", "4i", 0.3323, 0, 0.668]]}}, "notes_on_the_results": {"notes": ["The formation energy is relative to antiferromagnetic bcc Cr, antiferromagnetic δ-Mn (lower in r²SCAN than its usual form) and ferromagnetic fcc Co (lower in r²SCAN than its usual form)."]}, "run_times": {"relaxation_and_ground_state": ["The learned potential PET-OMat, first guess at the structure, which DFT may not use (6 atoms): 9 s on 4 vCPUs (AMD EPYC).", "r²SCAN single point (6 atoms, 135 k-points, spin-polarised): 2.6 min on 4 vCPUs (Intel Xeon).", "r²SCAN single point (6 atoms, 648 k-points, spin-polarised, light settings): 98 s on 16 vCPUs (AMD EPYC).", "r²SCAN relaxation, 5 runs (spin-polarised): from 7 s (6 atoms, 576 k-points, 2 steps) to 65 s (12 atoms, 288 k-points, 12 steps) on 16 vCPUs (AMD EPYC), summing to 2.5 min.", "r²SCAN single point, 27 runs (6 atoms, spin-polarised, light settings): from 29 s (648 k-points) to 2.9 min (672 k-points) on 4 vCPUs (Intel Xeon), summing to 32 min.", "r²SCAN single point, 18 runs (spin-polarised): from 7 s (12 atoms, 324 k-points, light settings) to 41 s (12 atoms, 672 k-points) on 16 vCPUs (AMD EPYC), summing to 4.8 min.", "r²SCAN single point, with its SCF unconverged (6 atoms, 648 k-points, spin-polarised, light settings): 6.0 min on 4 vCPUs (Intel Xeon).", "r²SCAN single point with band energies, 2 runs (6 atoms, 1,352 k-points, bands at 444 k-points, spin-polarised): 21 to 27 s each on 16 vCPUs (AMD EPYC).", "Together these used 5.3 vCPU-hours."]}}